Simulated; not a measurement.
{"material": "ZrMo₂ on diamond(111)", "family": "contacts to diamond", "design": {"semiconductor": "diamond", "face": "(111)", "contact": "ZrMo2", "termination": null}, "name": "ZrMo₂ on diamond(111)", "semiconductor": "diamond", "semiconductor_face": "(111)", "contact": "ZrMo2", "contact_structure": "relaxed from COD 1522745", "contact_space_group": "Fd-3m", "spin": "none, so any magnetic order is left out", "terminating_element": null, "segregated_element": null, "method": "Periodic cells of alternating semiconductor and contact, each with two interfaces and its own orientation of the contact, which takes the strain. The learned potential PET-MAD chose each cell's endings and arrangement. Our DFT code then relaxed all but the semiconductor's middle in r²SCAN (PAW, 480 eV). A barrier joins r²SCAN's Fermi level to the bulk's HSE06 band edges through the electrostatic potential in that middle, with spin–orbit coupling in the valence edge. It and the interface energy are means of the cell's two interfaces. The interface energy is against the bulk semiconductor and the strained contact, whose strain energy is the learned potential's, at the chemical potentials given, which are in the middle of any range that is left free, and against the pure element for any added atoms. That with no reservoir has each cell at the potentials that favour it least, of those that the two crystals allow. A relaxation has settled once its forces are under 0.12 eV/Å and the next step promises under 0.03 eV, or once they are under 0.35 eV/Å and two steps have gained under 0.03 eV.", "check_against_measurements": {"summary": "This method failed its comparison with measurements on such contacts. Against published hole barriers of 38 contacts on bare or terminated diamond, it was 0.62 eV off (root mean square), and 0.31 eV too high on average. The difference between two contacts or terminations was 0.66 eV off, which ties with the 0.67 eV of predicting none. Compounds and interface energies are unchecked. That comparison came before terminated faces were made to keep their order, and a rerun of most of those cases was no better. The calculated gap is 5.30 eV, against a measured 5.47 (as quoted by Baumann and Nemanich, Journal of Applied Physics 83, 2072, 1998). So these values are this method's, and aren't known to be a real contact's.", "properties": {}}, "notes": ["every interface is clean and at 0 K; the search lets the outer 3 to 4 Å of each crystal mix, which for a reactive metal can take up most or all of the contact, as that may be only 11 Å thick", "the search is short and can miss the lowest arrangement, and the barriers have no image lowering or band bending", "the k-mesh is shifted to leave out the zone's centre, so states at a band's very edge aren't sampled; a negative barrier means that the Fermi level lies in the band, and its size is rough", "VASP supplied the band edges' small steps from the k-mesh to the true extrema, and the spin–orbit shift"], "electron_barrier_eV": 4.18, "hole_barrier_eV": 1.12, "hse06_band_gap_eV": 5.3, "interface_energy_J_per_m2": 2.79, "interface_energy_with_no_reservoir_J_per_m2": 2.84, "values_are": "means over the cells", "cells_without_a_result": 0, "barrier_standard_error_eV": 0.12, "barrier_standard_error_is": "from the difference between a cell's two interfaces", "chemical_potentials_against_the_elements_eV": {"C": 0.0, "Zr": -0.2, "Mo": -0.1}, "cells": [{"contact_face": "(311)", "contact_strains_percent": [-2.1, -6.2], "area_angstrom2": 43.9, "formula": "C162Mo19Zr10", "electron_barrier_eV": 4.12, "hole_barrier_eV": 1.18, "interface_energy_J_per_m2": 2.85, "rough_electron_barriers_at_the_semiconductors_upper_and_lower_faces_from_the_field_in_its_middle_eV": [3.94, 4.3], "k_mesh": [6, 4, 1], "largest_force_eV_per_angstrom": 0.299, "relaxation_settled": true, "thickest_mixed_layer_angstrom": 0.0, "contact_atoms": 29, "contact_atoms_over_3.6_angstrom_from_the_semiconductors": 16, "structure_from_the_learned_potential": {"lattice_angstrom": [[-5.035, 0.0, 0.0], [2.518, -8.722, 0.0], [2.495, -3.202, 32.625]], "species": ["Zr", "Mo", "Mo", "Mo", "Zr", "Mo", "Zr", "Mo", "Mo", "Mo", "Zr", "C", "C", "C", "C", "C", "C", "C", "C", "C", "C", "C", "C", "C", "C", "C", "C", "C", "C", "C", "C", "C", "C", "C", "C", "C", "C", "C", "C", "C", "C", "C", "C", "C", "C", "C", "C", "C", "C", "C", "C", "C", "C", "C", "C", "C", "C", "C", "C", "C", "C", "C", "C", "C", "C", "C", "C", "C", "C", "C", "C", "C", "C", "C", "C", "C", "C", "C", "C", "C", "C", "C", "C", "C", "C", "C", "C", "C", "C", "C", "C", "C", "C", "C", "C", "C", "C", "C", "C", "C", "C", "C", "C", "C", "C", "C", "C", "C", "C", "C", "C", "C", "C", "C", "C", "C", "C", "C", "C", "C", "C", "C", "C", "C", "C", "C", "C", "C", "C", "C", "C", "C", "C", "C", "C", "C", "C", "C", "C", "C", "C", "C", "C", "C", "C", "C", "C", "C", "C", "C", "C", "C", "C", "C", "C", "C", "C", "C", "C", "C", "C", "C", "C", "C", "C", "C", "C", "C", "C", "C", "C", "C", "C", "Mo", "Mo", "Zr", "Mo", "Zr", "Mo", "Zr", "Mo", "Mo", "Mo", "Zr", "Mo", "Zr", "Mo", "Mo", "Mo", "Zr", "Mo"], "cartesian_positions_angstrom": [[-1.253, -7.385, -15.442], [0.009, -4.575, -15.087], [-2.52, -4.575, -15.082], [-1.255, -0.255, -15.079], [-3.773, -1.832, -14.638], [1.26, -6.612, -14.123], [-1.26, -2.58, -12.784], [-2.476, -8.599, -12.675], [-0.043, -8.595, -12.675], [-3.781, -4.217, -12.614], [-1.262, -5.792, -12.549], [-3.778, -1.965, -12.201], [1.257, -6.627, -12.068], [-3.776, -2.133, -10.616], [-2.518, -4.374, -10.587], [0.002, -4.37, -10.59], [1.258, -6.569, -10.54], [-1.257, -2.161, -10.52], [2.515, -8.717, -10.506], [0.006, -8.716, -10.506], [-1.257, -6.576, -10.445], [-3.774, -3.628, -10.12], [-1.258, -3.631, -10.09], [-2.513, -1.446, -10.036], [-0.003, -1.445, -10.036], [-2.514, -5.824, -10.031], [-0.004, -5.819, -10.032], [-1.258, -8.008, -9.999], [1.261, -8.007, -10.004], [-1.259, -3.639, -8.493], [-3.769, -3.627, -8.513], [0.011, -1.45, -8.48], [-2.517, -1.452, -8.482], [-2.528, -5.813, -8.472], [0.0, -5.808, -8.474], [1.262, -7.99, -8.468], [-1.256, -7.998, -8.451], [-2.516, -2.905, -7.986], [0.005, -2.909, -7.991], [-1.265, -5.086, -7.97], [-1.256, -0.726, -7.969], [1.255, -5.076, -7.974], [-3.768, -0.731, -7.958], [-2.517, -7.27, -7.948], [0.005, -7.265, -7.953], [-2.516, -2.915, -6.432], [-0.002, -2.913, -6.433], [-1.258, -5.085, -6.42], [-1.257, -0.732, -6.424], [0.001, -7.265, -6.416], [-3.78, -0.728, -6.422], [-2.516, -7.27, -6.411], [1.26, -5.082, -6.425], [-1.26, -2.187, -5.915], [1.261, -6.538, -5.907], [-2.519, -4.361, -5.906], [-5.036, -0.003, -5.902], [-3.775, -2.185, -5.923], [0.002, -4.361, -5.909], [-0.001, -8.723, -5.907], [-1.259, -6.54, -5.901], [1.26, -6.534, -4.368], [-2.515, -4.356, -4.365], [-1.258, -2.186, -4.372], [-0.002, 0.002, -4.367], [-3.779, -2.185, -4.377], [-1.256, -6.531, -4.363], [-0.002, -8.724, -4.366], [0.004, -4.358, -4.371], [-0.001, -1.453, -3.857], [1.257, -7.992, -3.855], [0.005, -5.806, -3.849], [-2.518, -1.458, -3.856], [-1.261, -7.991, -3.854], [-2.518, -5.808, -3.851], [-3.776, -3.635, -3.853], [-1.252, -3.636, -3.854], [0.0, -1.454, -2.313], [1.259, -7.995, -2.313], [0.0, -5.814, -2.313], [-2.518, -1.454, -2.313], [-1.259, -7.995, -2.313], [-2.518, -5.814, -2.313], [-3.777, -3.634, -2.313], [-1.259, -3.634, -2.313], [-3.777, -0.727, -1.799], [-2.518, -7.268, -1.799], [1.259, -5.088, -1.799], [-1.259, -0.727, -1.799], [0.0, -7.268, -1.799], [-1.259, -5.088, -1.799], [-2.518, -2.907, -1.799], [0.0, -2.907, -1.799], [-3.777, -0.727, -0.257], [-2.518, -7.268, -0.257], [1.259, -5.088, -0.257], [-1.259, -0.727, -0.257], [0.0, -7.268, -0.257], [-1.259, -5.088, -0.257], [-2.518, -2.907, -0.257], [0.0, -2.907, -0.257], [-2.518, 0.0, 0.257], [-1.259, -6.541, 0.257], [-2.518, -4.361, 0.257], [0.0, 0.0, 0.257], [1.259, -6.541, 0.257], [0.0, -4.361, 0.257], [-1.259, -2.18, 0.257], [-3.777, -2.18, 0.257], [-2.518, 0.0, 1.799], [-1.259, -6.541, 1.799], [-2.518, -4.361, 1.799], [0.0, 0.0, 1.799], [1.259, -6.541, 1.799], [0.0, -4.361, 1.799], [-1.259, -2.18, 1.799], [-3.777, -2.18, 1.799], [1.259, -7.995, 2.313], [0.0, -5.814, 2.313], [-1.259, -3.634, 2.313], [-1.259, -7.995, 2.313], [-2.518, -5.814, 2.313], [-3.777, -3.634, 2.313], [0.0, -1.454, 2.313], [-2.518, -1.454, 2.313], [1.261, -8.0, 3.855], [0.002, -5.821, 3.856], [-1.259, -3.637, 3.856], [-1.253, -8.002, 3.854], [-2.519, -5.825, 3.856], [-3.777, -3.642, 3.861], [-0.0, -1.468, 3.851], [-2.522, -1.463, 3.851], [-3.778, -0.738, 4.36], [0.002, -7.274, 4.368], [-2.512, -7.276, 4.364], [-1.259, -0.739, 4.361], [-1.262, -5.092, 4.361], [-0.001, -2.915, 4.378], [1.262, -5.094, 4.37], [-2.516, -2.914, 4.373], [-3.785, -0.742, 5.894], [-2.527, -7.278, 5.903], [-0.012, -7.276, 5.908], [-1.267, -0.734, 5.902], [-1.269, -5.098, 5.913], [1.254, -5.086, 5.916], [-0.006, -2.911, 5.934], [-2.522, -2.91, 5.929], [-5.034, -0.015, 6.389], [-2.532, -0.014, 6.392], [1.25, -6.542, 6.402], [-0.014, -4.369, 6.414], [-2.52, -4.366, 6.417], [-1.264, -2.177, 6.436], [-1.271, -6.55, 6.424], [-3.781, -2.187, 6.439], [-2.515, -8.716, 7.928], [-0.013, -8.718, 7.932], [1.251, -6.532, 7.962], [-2.531, -4.366, 7.982], [-0.004, -4.371, 7.981], [-1.27, -6.544, 8.016], [-3.779, -2.182, 8.033], [-1.264, -2.154, 8.043], [1.254, -8.015, 8.362], [-1.266, -8.001, 8.435], [-0.008, -5.817, 8.473], [-2.53, -5.812, 8.473], [-3.787, -3.653, 8.496], [-2.54, -1.419, 8.509], [-1.267, -3.629, 8.507], [0.013, -1.418, 8.51], [-2.538, -4.496, 10.315], [-0.001, -4.498, 10.316], [1.251, -7.112, 10.373], [-3.781, -0.307, 10.358], [-1.264, -1.785, 10.561], [-1.266, -6.53, 11.731], [-3.784, -2.628, 12.473], [-1.267, -4.2, 12.758], [-0.017, -8.568, 12.774], [-2.514, -8.566, 12.775], [1.251, -5.747, 13.151], [-1.266, -1.845, 13.904], [-1.271, -6.576, 14.928], [1.247, -8.17, 15.158], [-0.016, -3.821, 15.177], [-2.524, -3.821, 15.177], [-3.787, -1.052, 15.388], [1.244, -5.793, 16.422]]}, "structure_relaxed_in_r2scan": {"lattice_angstrom": [[-5.035, 0.0, 0.0], [2.518, -8.722, 0.0], [2.502, -3.504, 32.678]], "species": ["Zr", "Mo", "Mo", "Mo", "Zr", "Mo", "Zr", "Mo", "Mo", "Mo", "Zr", "C", "C", "C", "C", "C", "C", "C", "C", "C", "C", "C", "C", "C", "C", "C", "C", "C", "C", "C", "C", "C", "C", "C", "C", "C", "C", "C", "C", "C", "C", "C", "C", "C", "C", "C", "C", "C", "C", "C", "C", "C", "C", "C", "C", "C", "C", "C", "C", "C", "C", "C", "C", "C", "C", "C", "C", "C", "C", "C", "C", "C", "C", "C", "C", "C", "C", "C", "C", "C", "C", "C", "C", "C", "C", "C", "C", "C", "C", "C", "C", "C", "C", "C", "C", "C", "C", "C", "C", "C", "C", "C", "C", "C", "C", "C", "C", "C", "C", "C", "C", "C", "C", "C", "C", "C", "C", "C", "C", "C", "C", "C", "C", "C", "C", "C", "C", "C", "C", "C", "C", "C", "C", "C", "C", "C", "C", "C", "C", "C", "C", "C", "C", "C", "C", "C", "C", "C", "C", "C", "C", "C", "C", "C", "C", "C", "C", "C", "C", "C", "C", "C", "C", "C", "C", "C", "C", "C", "C", "C", "C", "C", "C", "Mo", "Mo", "Zr", "Mo", "Zr", "Mo", "Zr", "Mo", "Mo", "Mo", "Zr", "Mo", "Zr", "Mo", "Mo", "Mo", "Zr", "Mo"], "cartesian_positions_angstrom": [[-1.266, -7.122, -15.388], [0.005, -4.303, -15.039], [-2.525, -4.305, -15.047], [-1.266, 0.012, -15.073], [-3.778, -1.583, -14.665], [1.249, -6.339, -14.042], [-1.261, -2.262, -12.826], [-2.447, -8.408, -12.657], [-0.074, -8.408, -12.649], [-3.79, -3.89, -12.507], [-1.277, -5.544, -12.485], [-3.776, -1.745, -12.241], [1.259, -6.586, -12.036], [-3.778, -2.086, -10.62], [-2.515, -4.36, -10.568], [-0.009, -4.363, -10.568], [1.259, -6.545, -10.524], [-1.259, -2.169, -10.535], [2.502, -8.708, -10.498], [0.017, -8.709, -10.497], [-1.256, -6.572, -10.487], [-3.78, -3.62, -10.111], [-1.262, -3.619, -10.07], [-2.505, -1.436, -10.049], [-0.014, -1.436, -10.048], [-2.514, -5.817, -10.035], [-0.001, -5.816, -10.032], [-1.257, -8.002, -10.012], [1.26, -7.989, -9.996], [-1.259, -3.633, -8.492], [-3.777, -3.619, -8.502], [0.0, -1.451, -8.484], [-2.524, -1.453, -8.485], [-2.514, -5.802, -8.471], [0.002, -5.803, -8.469], [1.259, -7.985, -8.458], [-1.259, -7.993, -8.457], [-2.52, -2.905, -7.983], [0.001, -2.903, -7.984], [-1.256, -5.077, -7.968], [-1.262, -0.724, -7.971], [1.262, -5.075, -7.976], [-3.779, -0.725, -7.966], [-2.517, -7.259, -7.957], [-0.001, -7.26, -7.955], [-2.52, -2.906, -6.428], [0.003, -2.906, -6.43], [-1.258, -5.082, -6.423], [-1.26, -0.731, -6.427], [-0.002, -7.265, -6.417], [-3.778, -0.728, -6.425], [-2.517, -7.267, -6.419], [1.259, -5.076, -6.421], [-1.258, -2.182, -5.912], [1.26, -6.537, -5.914], [-2.516, -4.356, -5.912], [-5.037, -0.002, -5.909], [-3.777, -2.178, -5.911], [-0.001, -4.355, -5.912], [0.0, -8.723, -5.911], [-1.26, -6.536, -5.908], [1.259, -6.533, -4.37], [-2.52, -4.357, -4.368], [-1.259, -2.18, -4.365], [0.0, 0.004, -4.367], [-3.776, -2.181, -4.368], [-1.259, -6.536, -4.367], [0.002, -8.716, -4.369], [-0.001, -4.359, -4.368], [0.002, -1.451, -3.856], [1.26, -7.99, -3.854], [-0.002, -5.812, -3.854], [-2.519, -1.448, -3.856], [-1.258, -7.989, -3.856], [-2.516, -5.81, -3.854], [-3.779, -3.632, -3.854], [-1.26, -3.634, -3.855], [0.0, -1.454, -2.313], [1.259, -7.995, -2.313], [0.0, -5.814, -2.313], [-2.518, -1.454, -2.313], [-1.259, -7.995, -2.313], [-2.518, -5.814, -2.313], [-3.777, -3.634, -2.313], [-1.259, -3.634, -2.313], [-3.777, -0.727, -1.799], [-2.518, -7.268, -1.799], [1.259, -5.088, -1.799], [-1.259, -0.727, -1.799], [0.0, -7.268, -1.799], [-1.259, -5.088, -1.799], [-2.518, -2.907, -1.799], [0.0, -2.907, -1.799], [-3.777, -0.727, -0.257], [-2.518, -7.268, -0.257], [1.259, -5.088, -0.257], [-1.259, -0.727, -0.257], [0.0, -7.268, -0.257], [-1.259, -5.088, -0.257], [-2.518, -2.907, -0.257], [0.0, -2.907, -0.257], [-2.518, 0.0, 0.257], [-1.259, -6.541, 0.257], [-2.518, -4.361, 0.257], [0.0, 0.0, 0.257], [1.259, -6.541, 0.257], [0.0, -4.361, 0.257], [-1.259, -2.18, 0.257], [-3.777, -2.18, 0.257], [-2.518, 0.0, 1.799], [-1.259, -6.541, 1.799], [-2.518, -4.361, 1.799], [0.0, 0.0, 1.799], [1.259, -6.541, 1.799], [0.0, -4.361, 1.799], [-1.259, -2.18, 1.799], [-3.777, -2.18, 1.799], [1.259, -7.995, 2.313], [0.0, -5.814, 2.313], [-1.259, -3.634, 2.313], [-1.259, -7.995, 2.313], [-2.518, -5.814, 2.313], [-3.777, -3.634, 2.313], [0.0, -1.454, 2.313], [-2.518, -1.454, 2.313], [1.258, -7.992, 3.856], [-0.0, -5.813, 3.855], [-1.257, -3.638, 3.859], [-1.257, -7.994, 3.855], [-2.518, -5.812, 3.858], [-3.776, -3.635, 3.861], [0.0, -1.457, 3.856], [-2.516, -1.458, 3.855], [-3.775, -0.733, 4.358], [-0.0, -7.264, 4.366], [-2.516, -7.266, 4.368], [-1.258, -0.73, 4.36], [-1.258, -5.09, 4.373], [-0.002, -2.908, 4.371], [1.256, -5.086, 4.372], [-2.514, -2.909, 4.372], [-3.779, -0.735, 5.902], [-2.518, -7.272, 5.912], [-0.006, -7.271, 5.911], [-1.262, -0.731, 5.908], [-1.263, -5.088, 5.924], [1.255, -5.084, 5.922], [-0.003, -2.902, 5.928], [-2.517, -2.901, 5.929], [-5.033, -0.008, 6.4], [-2.525, -0.007, 6.397], [1.256, -6.542, 6.403], [-0.008, -4.352, 6.418], [-2.518, -4.351, 6.418], [-1.26, -2.176, 6.447], [-1.262, -6.544, 6.425], [-3.778, -2.189, 6.441], [-2.511, -8.72, 7.953], [-0.003, -8.72, 7.949], [1.256, -6.547, 7.963], [-2.525, -4.367, 7.985], [0.005, -4.376, 7.986], [-1.264, -6.542, 8.026], [-3.778, -2.183, 8.041], [-1.257, -2.163, 8.06], [1.26, -8.032, 8.376], [-1.256, -7.998, 8.442], [-0.003, -5.82, 8.48], [-2.523, -5.814, 8.476], [-3.78, -3.654, 8.49], [-2.545, -1.422, 8.515], [-1.258, -3.64, 8.521], [0.027, -1.422, 8.52], [-2.53, -4.487, 10.371], [0.002, -4.484, 10.368], [1.247, -7.1, 10.337], [-3.773, -0.363, 10.385], [-1.266, -1.759, 10.584], [-1.27, -6.551, 11.659], [-3.782, -2.645, 12.529], [-1.261, -4.194, 12.78], [-0.014, -8.582, 12.78], [-2.532, -8.588, 12.778], [1.252, -5.772, 13.14], [-1.275, -1.851, 13.986], [-1.27, -6.613, 14.942], [1.246, -8.194, 15.173], [-0.016, -3.845, 15.216], [-2.53, -3.851, 15.216], [-3.793, -1.066, 15.478], [1.246, -5.864, 16.427]]}}, {"contact_face": "(311)", "contact_strains_percent": [-2.1, -6.2], "area_angstrom2": 43.9, "formula": "C146Mo23Zr12", "electron_barrier_eV": 4.24, "hole_barrier_eV": 1.06, "interface_energy_J_per_m2": 2.97, "rough_electron_barriers_at_the_semiconductors_upper_and_lower_faces_from_the_field_in_its_middle_eV": [3.93, 4.55], "k_mesh": [6, 4, 1], "largest_force_eV_per_angstrom": 0.212, "relaxation_settled": true, "thickest_mixed_layer_angstrom": 0.0, "contact_atoms": 35, "contact_atoms_over_3.6_angstrom_from_the_semiconductors": 22, "structure_from_the_learned_potential": {"lattice_angstrom": [[-5.035, 0.0, 0.0], [2.518, -8.722, 0.0], [1.24, 1.714, 32.985]], "species": ["Zr", "Mo", "Mo", "Mo", "Zr", "Mo", "Zr", "Mo", "Mo", "Mo", "Zr", "C", "C", "C", "C", "C", "C", "C", "C", "C", "C", "C", "C", "C", "C", "C", "C", "C", "C", "C", "C", "C", "C", "C", "C", "C", "C", "C", "C", "C", "C", "C", "C", "C", "C", "C", "C", "C", "C", "C", "C", "C", "C", "C", "C", "C", "C", "C", "C", "C", "C", "C", "C", "C", "C", "C", "C", "C", "C", "C", "C", "C", "C", "C", "C", "C", "C", "C", "C", "C", "C", "C", "C", "C", "C", "C", "C", "C", "C", "C", "C", "C", "C", "C", "C", "C", "C", "C", "C", "C", "C", "C", "C", "C", "C", "C", "C", "C", "C", "C", "C", "C", "C", "C", "C", "C", "C", "C", "C", "C", "C", "C", "C", "C", "C", "C", "C", "C", "C", "C", "C", "C", "C", "C", "C", "C", "C", "C", "C", "C", "C", "C", "C", "C", "C", "C", "C", "C", "C", "C", "C", "C", "C", "C", "C", "C", "C", "Mo", "Mo", "Zr", "Mo", "Zr", "Mo", "Zr", "Mo", "Mo", "Mo", "Zr", "Mo", "Zr", "Mo", "Mo", "Mo", "Zr", "Mo", "Zr", "Mo", "Mo", "Mo", "Zr", "Mo"], "cartesian_positions_angstrom": [[-3.768, -2.757, -13.368], [-2.504, -5.577, -13.027], [0.005, -5.576, -13.027], [-1.251, -1.168, -13.015], [-1.252, -8.323, -12.579], [-1.259, -3.531, -12.06], [1.255, -7.583, -10.727], [0.044, -1.555, -10.603], [-2.564, -1.555, -10.602], [-1.269, -5.914, -10.597], [1.253, -4.388, -10.471], [-1.264, -8.171, -10.124], [-1.266, -3.564, -10.007], [-1.26, -8.044, -8.536], [-0.018, -5.828, -8.529], [-2.511, -5.828, -8.521], [-1.262, -3.61, -8.476], [1.254, -8.021, -8.454], [-0.005, -1.453, -8.434], [-2.518, -1.451, -8.432], [-3.783, -3.596, -8.378], [1.25, -5.091, -8.033], [-0.002, -7.286, -8.012], [-2.524, -7.29, -8.008], [-1.263, -5.093, -8.006], [-1.261, -0.731, -7.952], [-3.782, -0.745, -7.952], [-2.525, -2.897, -7.929], [-0.004, -2.894, -7.928], [-0.012, -7.273, -6.434], [-1.254, -5.09, -6.434], [-2.508, -7.27, -6.432], [1.26, -5.102, -6.435], [-3.784, -0.724, -6.404], [-1.26, -0.725, -6.396], [-0.008, -2.902, -6.392], [-2.515, -2.898, -6.395], [-1.259, -6.542, -5.919], [1.259, -6.554, -5.93], [-2.514, -4.366, -5.916], [0.004, -4.365, -5.916], [-0.005, -8.72, -5.898], [-2.521, -8.716, -5.899], [-3.778, -2.177, -5.888], [-1.258, -2.172, -5.878], [-2.518, -4.377, -4.368], [-1.26, -6.546, -4.369], [-0.006, -8.723, -4.358], [-0.002, -4.368, -4.372], [1.254, -6.548, -4.376], [-3.783, -2.184, -4.359], [2.518, -8.711, -4.363], [-1.26, -2.179, -4.357], [0.0, -1.449, -3.85], [1.254, -7.999, -3.856], [-0.002, -5.814, -3.856], [-2.521, -1.457, -3.844], [-1.26, -7.999, -3.852], [-2.523, -5.821, -3.843], [-3.778, -3.646, -3.851], [-1.262, -3.635, -3.855], [0.0, -1.454, -2.313], [1.259, -7.995, -2.313], [0.0, -5.814, -2.313], [-2.518, -1.454, -2.313], [-1.259, -7.995, -2.313], [-2.518, -5.814, -2.313], [-3.777, -3.634, -2.313], [-1.259, -3.634, -2.313], [-3.777, -0.727, -1.799], [-2.518, -7.268, -1.799], [1.259, -5.088, -1.799], [-1.259, -0.727, -1.799], [0.0, -7.268, -1.799], [-1.259, -5.088, -1.799], [-2.518, -2.907, -1.799], [0.0, -2.907, -1.799], [-3.777, -0.727, -0.257], [-2.518, -7.268, -0.257], [1.259, -5.088, -0.257], [-1.259, -0.727, -0.257], [0.0, -7.268, -0.257], [-1.259, -5.088, -0.257], [-2.518, -2.907, -0.257], [0.0, -2.907, -0.257], [-2.518, 0.0, 0.257], [-1.259, -6.541, 0.257], [-2.518, -4.361, 0.257], [0.0, 0.0, 0.257], [1.259, -6.541, 0.257], [0.0, -4.361, 0.257], [-1.259, -2.18, 0.257], [-3.777, -2.18, 0.257], [-2.518, 0.0, 1.799], [-1.259, -6.541, 1.799], [-2.518, -4.361, 1.799], [0.0, 0.0, 1.799], [1.259, -6.541, 1.799], [0.0, -4.361, 1.799], [-1.259, -2.18, 1.799], [-3.777, -2.18, 1.799], [1.259, -7.995, 2.313], [0.0, -5.814, 2.313], [-1.259, -3.634, 2.313], [-1.259, -7.995, 2.313], [-2.518, -5.814, 2.313], [-3.777, -3.634, 2.313], [0.0, -1.454, 2.313], [-2.518, -1.454, 2.313], [1.26, -7.999, 3.853], [0.003, -5.812, 3.854], [-1.259, -3.64, 3.85], [-1.256, -7.995, 3.846], [-2.517, -5.809, 3.843], [-3.771, -3.637, 3.851], [-0.0, -1.447, 3.856], [-2.513, -1.456, 3.85], [0.004, -7.269, 4.353], [-2.517, -7.271, 4.357], [0.002, -2.908, 4.365], [-1.257, -5.087, 4.363], [1.261, -5.083, 4.366], [-3.772, -0.73, 4.37], [-2.514, -2.908, 4.363], [-1.26, -0.73, 4.37], [0.008, -7.266, 5.892], [-2.514, -7.267, 5.889], [-1.255, -5.087, 5.899], [1.264, -5.088, 5.901], [0.005, -2.905, 5.919], [-3.775, -0.726, 5.913], [-1.257, -0.727, 5.914], [-2.514, -2.899, 5.912], [-1.26, -6.54, 6.381], [1.27, -6.539, 6.388], [-1.253, -2.179, 6.413], [-3.773, -2.176, 6.415], [0.004, -4.364, 6.412], [-2.516, -8.723, 6.419], [0.0, -8.721, 6.424], [-2.513, -4.355, 6.427], [-1.262, -6.532, 7.923], [1.27, -6.532, 7.93], [-1.242, -2.19, 7.982], [-3.777, -2.185, 7.989], [0.004, -0.004, 8.003], [0.008, -8.686, 8.008], [0.0, -4.363, 8.001], [-2.516, -4.362, 8.03], [0.002, -5.836, 8.418], [-2.511, -5.818, 8.438], [-1.286, -7.955, 8.461], [1.3, -7.957, 8.471], [-1.252, -3.637, 8.488], [0.002, -1.467, 8.488], [-2.504, -1.445, 8.492], [-3.781, -3.639, 8.489], [-1.266, -2.312, 10.317], [-3.763, -2.313, 10.316], [0.01, -8.347, 10.364], [-2.507, -6.879, 10.364], [0.001, -4.975, 10.585], [0.005, -0.406, 11.764], [-2.514, -4.282, 12.467], [0.002, -2.689, 12.797], [-1.266, -7.041, 12.812], [1.27, -7.04, 12.816], [-2.515, -1.14, 13.174], [-0.001, -5.057, 13.962], [0.0, -0.31, 14.946], [-3.776, -3.104, 15.205], [-1.263, -3.104, 15.206], [-0.001, -7.435, 15.205], [-2.52, -5.855, 15.486], [-2.52, -1.095, 16.389], [-0.002, -5.06, 17.3], [1.249, -7.807, 17.594], [-1.259, -7.805, 17.594], [-2.52, -3.475, 17.594], [-0.004, -1.864, 17.83], [-2.524, -5.839, 18.828]]}, "structure_relaxed_in_r2scan": {"lattice_angstrom": [[-5.035, 0.0, 0.0], [2.518, -8.722, 0.0], [1.25, 1.879, 33.1]], "species": ["Zr", "Mo", "Mo", "Mo", "Zr", "Mo", "Zr", "Mo", "Mo", "Mo", "Zr", "C", "C", "C", "C", "C", "C", "C", "C", "C", "C", "C", "C", "C", "C", "C", "C", "C", "C", "C", "C", "C", "C", "C", "C", "C", "C", "C", "C", "C", "C", "C", "C", "C", "C", "C", "C", "C", "C", "C", "C", "C", "C", "C", "C", "C", "C", "C", "C", "C", "C", "C", "C", "C", "C", "C", "C", "C", "C", "C", "C", "C", "C", "C", "C", "C", "C", "C", "C", "C", "C", "C", "C", "C", "C", "C", "C", "C", "C", "C", "C", "C", "C", "C", "C", "C", "C", "C", "C", "C", "C", "C", "C", "C", "C", "C", "C", "C", "C", "C", "C", "C", "C", "C", "C", "C", "C", "C", "C", "C", "C", "C", "C", "C", "C", "C", "C", "C", "C", "C", "C", "C", "C", "C", "C", "C", "C", "C", "C", "C", "C", "C", "C", "C", "C", "C", "C", "C", "C", "C", "C", "C", "C", "C", "C", "C", "C", "Mo", "Mo", "Zr", "Mo", "Zr", "Mo", "Zr", "Mo", "Mo", "Mo", "Zr", "Mo", "Zr", "Mo", "Mo", "Mo", "Zr", "Mo", "Zr", "Mo", "Mo", "Mo", "Zr", "Mo"], "cartesian_positions_angstrom": [[-3.766, -2.878, -13.366], [-2.507, -5.704, -13.064], [0.01, -5.697, -13.064], [-1.244, -1.294, -13.016], [-1.249, -8.435, -12.603], [-1.251, -3.666, -12.023], [1.267, -7.75, -10.768], [0.079, -1.632, -10.596], [-2.585, -1.632, -10.602], [-1.259, -6.048, -10.577], [1.263, -4.539, -10.452], [-1.259, -8.265, -10.167], [-1.255, -3.607, -9.996], [-1.257, -8.044, -8.54], [-0.014, -5.82, -8.521], [-2.502, -5.822, -8.521], [-1.259, -3.626, -8.471], [1.26, -8.005, -8.481], [-0.005, -1.45, -8.439], [-2.51, -1.45, -8.44], [-3.775, -3.581, -8.427], [1.26, -5.088, -8.037], [0.003, -7.282, -8.027], [-2.518, -7.284, -8.026], [-1.259, -5.086, -7.987], [-1.257, -0.722, -7.967], [-3.775, -0.74, -7.964], [-2.516, -2.891, -7.948], [-0.001, -2.892, -7.949], [-0.005, -7.269, -6.443], [-1.258, -5.094, -6.428], [-2.512, -7.27, -6.441], [1.263, -5.087, -6.435], [-3.777, -0.725, -6.412], [-1.259, -0.722, -6.409], [-0.004, -2.912, -6.405], [-2.512, -2.908, -6.402], [-1.259, -6.545, -5.923], [1.259, -6.542, -5.936], [-2.512, -4.364, -5.915], [-0.001, -4.368, -5.917], [-0.002, -8.717, -5.911], [-2.517, -8.719, -5.91], [-3.778, -2.181, -5.904], [-1.256, -2.179, -5.9], [-2.519, -4.361, -4.366], [-1.26, -6.543, -4.372], [-0.0, -8.718, -4.367], [0.002, -4.365, -4.368], [1.259, -6.542, -4.374], [-3.773, -2.179, -4.364], [2.519, -8.721, -4.366], [-1.259, -2.178, -4.366], [0.001, -1.456, -3.852], [1.26, -7.995, -3.857], [-0.001, -5.817, -3.86], [-2.515, -1.451, -3.851], [-1.259, -7.994, -3.855], [-2.518, -5.814, -3.86], [-3.778, -3.634, -3.855], [-1.257, -3.633, -3.856], [0.0, -1.454, -2.313], [1.259, -7.995, -2.313], [0.0, -5.814, -2.313], [-2.518, -1.454, -2.313], [-1.259, -7.995, -2.313], [-2.518, -5.814, -2.313], [-3.777, -3.634, -2.313], [-1.259, -3.634, -2.313], [-3.777, -0.727, -1.799], [-2.518, -7.268, -1.799], [1.259, -5.088, -1.799], [-1.259, -0.727, -1.799], [0.0, -7.268, -1.799], [-1.259, -5.088, -1.799], [-2.518, -2.907, -1.799], [0.0, -2.907, -1.799], [-3.777, -0.727, -0.257], [-2.518, -7.268, -0.257], [1.259, -5.088, -0.257], [-1.259, -0.727, -0.257], [0.0, -7.268, -0.257], [-1.259, -5.088, -0.257], [-2.518, -2.907, -0.257], [0.0, -2.907, -0.257], [-2.518, 0.0, 0.257], [-1.259, -6.541, 0.257], [-2.518, -4.361, 0.257], [0.0, 0.0, 0.257], [1.259, -6.541, 0.257], [0.0, -4.361, 0.257], [-1.259, -2.18, 0.257], [-3.777, -2.18, 0.257], [-2.518, 0.0, 1.799], [-1.259, -6.541, 1.799], [-2.518, -4.361, 1.799], [0.0, 0.0, 1.799], [1.259, -6.541, 1.799], [0.0, -4.361, 1.799], [-1.259, -2.18, 1.799], [-3.777, -2.18, 1.799], [1.259, -7.995, 2.313], [0.0, -5.814, 2.313], [-1.259, -3.634, 2.313], [-1.259, -7.995, 2.313], [-2.518, -5.814, 2.313], [-3.777, -3.634, 2.313], [0.0, -1.454, 2.313], [-2.518, -1.454, 2.313], [1.259, -7.997, 3.854], [-0.001, -5.815, 3.856], [-1.259, -3.633, 3.856], [-1.259, -7.995, 3.854], [-2.518, -5.816, 3.856], [-3.776, -3.634, 3.856], [0.001, -1.453, 3.86], [-2.517, -1.454, 3.86], [0.0, -7.271, 4.365], [-2.518, -7.272, 4.365], [0.001, -2.907, 4.366], [-1.26, -5.084, 4.364], [1.259, -5.085, 4.365], [-3.774, -0.725, 4.37], [-2.518, -2.909, 4.367], [-1.259, -0.726, 4.372], [0.001, -7.268, 5.91], [-2.518, -7.27, 5.907], [-1.262, -5.085, 5.913], [1.258, -5.084, 5.913], [0.0, -2.91, 5.918], [-3.776, -0.73, 5.925], [-1.258, -0.727, 5.927], [-2.518, -2.913, 5.921], [-1.26, -6.539, 6.398], [1.26, -6.538, 6.4], [-1.262, -2.183, 6.414], [-3.773, -2.184, 6.416], [-0.002, -4.361, 6.422], [-2.516, -8.727, 6.425], [-0.001, -8.719, 6.431], [-2.519, -4.363, 6.435], [-1.261, -6.533, 7.949], [1.264, -6.532, 7.95], [-1.252, -2.19, 7.986], [-3.786, -2.188, 7.986], [0.001, -0.008, 8.009], [0.001, -8.714, 8.019], [-0.002, -4.366, 8.004], [-2.521, -4.359, 8.049], [0.001, -5.841, 8.448], [-2.517, -5.818, 8.451], [-1.294, -7.961, 8.462], [1.297, -7.96, 8.462], [-1.256, -3.639, 8.498], [-0.002, -1.467, 8.484], [-2.519, -1.464, 8.504], [-3.784, -3.637, 8.497], [-1.278, -2.318, 10.37], [-3.762, -2.318, 10.369], [0.006, -8.32, 10.361], [-2.506, -6.864, 10.401], [0.003, -4.952, 10.587], [0.001, -0.394, 11.773], [-2.522, -4.247, 12.49], [-0.012, -2.674, 12.826], [-1.263, -6.995, 12.816], [1.261, -7.01, 12.821], [-2.524, -1.114, 13.182], [-0.002, -5.031, 14.018], [-0.004, -0.26, 14.96], [-3.779, -3.057, 15.236], [-1.266, -3.054, 15.234], [-0.006, -7.395, 15.247], [-2.522, -5.826, 15.53], [-2.519, -1.044, 16.45], [0.005, -5.006, 17.376], [1.262, -7.77, 17.671], [-1.258, -7.771, 17.667], [-2.508, -3.43, 17.615], [0.001, -1.826, 17.925], [-2.518, -5.786, 18.883]]}}, {"contact_face": "(111)", "contact_strains_percent": [-6.2, -6.2], "area_angstrom2": 22.0, "formula": "C72Mo13Zr8", "electron_barrier_eV": 4.18, "hole_barrier_eV": 1.12, "interface_energy_J_per_m2": 2.55, "k_mesh": [6, 6, 1], "largest_force_eV_per_angstrom": 0.228, "relaxation_settled": true, "thickest_mixed_layer_angstrom": 0.0, "contact_atoms": 21, "contact_atoms_over_3.6_angstrom_from_the_semiconductors": 15, "structure_from_the_learned_potential": {"lattice_angstrom": [[5.035, 0.0, 0.0], [-2.518, 4.361, 0.0], [1.255, 0.726, 35.103]], "species": ["Mo", "Mo", "Mo", "Zr", "Mo", "Zr", "C", "C", "C", "C", "C", "C", "C", "C", "C", "C", "C", "C", "C", "C", "C", "C", "C", "C", "C", "C", "C", "C", "C", "C", "C", "C", "C", "C", "C", "C", "C", "C", "C", "C", "C", "C", "C", "C", "C", "C", "C", "C", "C", "C", "C", "C", "C", "C", "C", "C", "C", "C", "C", "C", "C", "C", "C", "C", "C", "C", "C", "C", "C", "C", "C", "C", "C", "C", "C", "C", "C", "C", "Zr", "Mo", "Zr", "Mo", "Mo", "Mo", "Zr", "Mo", "Zr", "Mo", "Mo", "Mo", "Zr", "Mo", "Zr"], "cartesian_positions_angstrom": [[3.768, 0.726, -12.882], [1.27, 0.726, -12.883], [2.519, 2.89, -12.884], [0.004, 2.899, -11.218], [2.52, 1.444, -10.324], [2.52, 4.35, -10.212], [0.0, 2.899, -8.511], [1.288, 0.733, -8.461], [3.75, 0.735, -8.463], [2.518, 2.868, -8.46], [0.002, 1.467, -8.005], [1.239, 3.614, -8.003], [-1.237, 3.612, -8.003], [2.52, 1.444, -7.957], [0.0, 1.444, -6.42], [-1.258, 3.626, -6.418], [1.261, 3.63, -6.42], [2.517, 1.449, -6.396], [-2.517, 4.353, -5.913], [-1.26, 2.172, -5.909], [0.002, 4.358, -5.907], [1.26, 2.176, -5.91], [3.774, 2.181, -4.363], [1.256, 2.177, -4.362], [5.034, -0.002, -4.368], [0.0, 4.359, -4.362], [1.258, 0.722, -3.852], [-0.002, 2.906, -3.851], [3.776, 0.724, -3.851], [2.514, 2.906, -3.856], [1.259, 0.727, -2.313], [0.0, 2.907, -2.313], [3.777, 0.727, -2.313], [2.518, 2.907, -2.313], [2.518, 1.454, -1.799], [1.259, 3.634, -1.799], [0.0, 1.454, -1.799], [-1.259, 3.634, -1.799], [2.518, 1.454, -0.257], [1.259, 3.634, -0.257], [0.0, 1.454, -0.257], [-1.259, 3.634, -0.257], [-1.259, 2.18, 0.257], [-2.518, 4.361, 0.257], [1.259, 2.18, 0.257], [0.0, 4.361, 0.257], [-1.259, 2.18, 1.799], [-2.518, 4.361, 1.799], [1.259, 2.18, 1.799], [0.0, 4.361, 1.799], [0.0, 2.907, 2.313], [1.259, 0.727, 2.313], [2.518, 2.907, 2.313], [3.777, 0.727, 2.313], [0.003, 2.914, 3.85], [1.26, 0.731, 3.854], [2.52, 2.913, 3.853], [3.777, 0.731, 3.857], [-1.255, 3.638, 4.365], [2.517, 1.455, 4.365], [0.002, 1.457, 4.366], [1.26, 3.637, 4.369], [2.513, 1.451, 5.912], [-1.26, 3.631, 5.908], [-0.004, 1.452, 5.91], [1.257, 3.633, 5.915], [3.772, 2.18, 6.395], [2.516, 0.0, 6.418], [1.257, 2.182, 6.422], [-0.0, 0.002, 6.42], [3.779, 2.179, 7.96], [2.493, 0.015, 8.0], [1.259, 2.159, 8.006], [0.018, 0.01, 8.003], [-0.028, 2.895, 8.46], [3.773, 0.757, 8.459], [2.548, 2.889, 8.463], [1.257, 0.725, 8.506], [1.26, 3.633, 10.217], [-1.255, 2.181, 10.323], [1.26, 0.727, 11.218], [-0.009, 2.902, 12.882], [3.775, 0.738, 12.883], [2.526, 2.902, 12.883], [1.258, 0.726, 14.624], [1.259, 3.633, 15.259], [-1.26, 2.179, 15.797], [-0.002, -0.005, 17.552], [2.516, -0.004, 17.554], [1.257, 2.176, 17.555], [-1.261, 2.175, 19.307], [1.258, 0.72, 19.845], [1.257, 3.628, 20.477]]}, "structure_relaxed_in_r2scan": {"lattice_angstrom": [[5.035, 0.0, 0.0], [-2.518, 4.361, 0.0], [1.244, 0.726, 35.189]], "species": ["Mo", "Mo", "Mo", "Zr", "Mo", "Zr", "C", "C", "C", "C", "C", "C", "C", "C", "C", "C", "C", "C", "C", "C", "C", "C", "C", "C", "C", "C", "C", "C", "C", "C", "C", "C", "C", "C", "C", "C", "C", "C", "C", "C", "C", "C", "C", "C", "C", "C", "C", "C", "C", "C", "C", "C", "C", "C", "C", "C", "C", "C", "C", "C", "C", "C", "C", "C", "C", "C", "C", "C", "C", "C", "C", "C", "C", "C", "C", "C", "C", "C", "Zr", "Mo", "Zr", "Mo", "Mo", "Mo", "Zr", "Mo", "Zr", "Mo", "Mo", "Mo", "Zr", "Mo", "Zr"], "cartesian_positions_angstrom": [[3.775, 0.732, -12.883], [1.268, 0.735, -12.888], [2.52, 2.902, -12.887], [-0.001, 2.913, -11.206], [2.535, 1.449, -10.424], [2.523, 4.363, -10.197], [0.005, 2.908, -8.528], [1.288, 0.74, -8.461], [3.762, 0.741, -8.461], [2.526, 2.883, -8.462], [0.006, 1.478, -8.006], [1.245, 3.624, -8.01], [-1.233, 3.625, -8.005], [2.524, 1.455, -7.954], [-0.003, 1.455, -6.425], [-1.264, 3.636, -6.425], [1.253, 3.632, -6.43], [2.514, 1.451, -6.398], [-2.526, 4.36, -5.922], [-1.261, 2.182, -5.916], [-0.003, 4.356, -5.912], [1.254, 2.182, -5.914], [3.768, 2.183, -4.368], [1.247, 2.18, -4.366], [5.03, -0.0, -4.372], [-0.005, 4.36, -4.364], [1.251, 0.726, -3.856], [-0.01, 2.908, -3.853], [3.774, 0.729, -3.857], [2.506, 2.908, -3.857], [1.259, 0.727, -2.313], [0.0, 2.907, -2.313], [3.777, 0.727, -2.313], [2.518, 2.907, -2.313], [2.518, 1.454, -1.799], [1.259, 3.634, -1.799], [0.0, 1.454, -1.799], [-1.259, 3.634, -1.799], [2.518, 1.454, -0.257], [1.259, 3.634, -0.257], [0.0, 1.454, -0.257], [-1.259, 3.634, -0.257], [-1.259, 2.18, 0.257], [-2.518, 4.361, 0.257], [1.259, 2.18, 0.257], [0.0, 4.361, 0.257], [-1.259, 2.18, 1.799], [-2.518, 4.361, 1.799], [1.259, 2.18, 1.799], [0.0, 4.361, 1.799], [0.0, 2.907, 2.313], [1.259, 0.727, 2.313], [2.518, 2.907, 2.313], [3.777, 0.727, 2.313], [0.008, 2.909, 3.857], [1.257, 0.729, 3.854], [2.52, 2.905, 3.858], [3.774, 0.726, 3.857], [-1.255, 3.636, 4.362], [2.515, 1.453, 4.37], [-0.002, 1.455, 4.366], [1.266, 3.636, 4.374], [2.516, 1.449, 5.918], [-1.261, 3.636, 5.91], [-0.002, 1.446, 5.913], [1.256, 3.627, 5.924], [3.776, 2.181, 6.399], [2.515, -0.004, 6.427], [1.254, 2.172, 6.426], [-0.002, -0.005, 6.427], [3.776, 2.178, 7.954], [2.497, 0.009, 8.006], [1.26, 2.156, 8.007], [0.021, 0.009, 8.008], [-0.023, 2.894, 8.461], [3.775, 0.75, 8.462], [2.54, 2.893, 8.461], [1.26, 0.726, 8.528], [1.26, 3.631, 10.197], [-1.269, 2.184, 10.424], [1.266, 0.72, 11.205], [-0.003, 2.897, 12.886], [3.781, 0.73, 12.887], [2.526, 2.899, 12.882], [1.256, 0.724, 14.658], [1.261, 3.628, 15.258], [-1.256, 2.174, 15.837], [-0.004, -0.002, 17.593], [2.513, -0.002, 17.593], [1.254, 2.178, 17.593], [-1.27, 2.182, 19.349], [1.248, 0.728, 19.929], [1.253, 3.633, 20.53]]}}], "notes_on_the_results": {"notes": ["the search could add or remove atoms at the chemical potentials given, as if from a reservoir, and the interface energy includes what that gained; had the two crystals been their only source, with pure elements left over, the same cells would give 2.84 J/m², or less if those elements reacted in turn"]}, "run_times": ["structure search with the learned potential PET-MAD, 4 runs (93 to 191 atoms): 413 to 1,379 s each on 16 vCPUs (AMD EPYC).", "r²SCAN relaxation in our DFT code, 3 runs (93 to 191 atoms): 214 to 664 s each on 16 vCPUs (Intel Xeon).", "r²SCAN single point in our DFT code (191 atoms): 898 s on 16 vCPUs (Intel Xeon).", "r²SCAN single point in our DFT code, 2 runs (93 to 181 atoms): 80 to 213 s each on 16 vCPUs (Intel Xeon)."]}